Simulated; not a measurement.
{"material": "amorphous SiO₂/largely crystalline HfO₂ with an oxide layer of 75% Na and 25% Ga", "family": "dipole layers between amorphous silica and largely crystalline hafnia", "design": {"dopant": "Ga", "codopant": "Na", "share": 75}, "added_cations_1e14_per_cm2": {"Ga": 1.81, "Na": 5.44}, "method": "Learned potentials made this structure. NEP89 quenched the two films, and PET-MAD relaxed them, and then, with every mass set to 25 u, melted the middle of the stack at 5000 K, held it at 3200 K for 4.5 ps, cooled it to 1400 K in 9 ps and then to 100 K, and relaxed it. r²SCAN at 500 eV (PAW, Γ point, dipole correction) then relaxed it for up to 12 steps, towards 0.12 eV/Å. Atoms tagged 0 stayed where the potentials put them, and those tagged 2 moved as one body. The undoped stacks' and crystalline oxides' values were calculated beforehand in the DFT code, with the same PAW files. A threshold shift is the vacuum step of a blank, which is the same stack with a layer of HfO₂, less this stack's.", "check_against_measurements": "This method missed its check: for six elements, differences between mean shifts were 0.32 V off, where 0.25 was allowed and predicting no change gives 0.44. That supports a large change's direction, and not its size. The other quantities are unchecked. No measured shift was compared for Ga. No measured shift was compared for Na.", "limits": "There is no silicon channel, gate metal or fixed charge, and the layer was put at the interface by hand. The potentials have no explicit long-range electrostatics. PET-MAD's energies favour large dipoles more than r²SCAN's do, so it probably exaggerates differences between layers. The slab's free faces can set its gap. The melt's height is fixed by an assumed volume for each oxide, which the added thickness mostly repeats.", "note": "This is one small glass. Its step scatters from glass to glass by 0.6 to 1.2 V, depending on the layer, so only the mean of many is a prediction. A state's shares are as the DFT code divides it among the atoms, and another division would give other shares.", "zero_of_the_shifts": "The blank only adds HfO₂ to HfO₂, which should shift nothing, yet its vacuum step lies 0.26 ± 0.05 V from that of the stack with no layer, for an unknown cause. So the zero of these shifts is unsure by about that much, and those from the blank were mostly more negative than the measured ones.", "threshold_shift_of_all_cells_V": {"mean": -1.174, "standard_error": 0.081, "cells": 125, "mean_from_the_stack_with_no_layer": -0.91}, "r2SCAN": {"vacuum_step_hafnia_less_silica_eV": -0.217, "slab_gap_eV": 3.952, "highest_filled_state_shares": {"O": 0.94, "Si": 0.0, "Hf": 0.05, "Na": 0.01, "Ga": 0.0}, "lowest_empty_state_shares": {"O": 0.42, "Si": 0.01, "Hf": 0.53, "Na": 0.04, "Ga": 0.0}, "threshold_shift_V": -0.33, "largest_force_left_eV_per_angstrom": 0.077, "dopants": {"Ga": {"effective_coordination_number": 3.97, "oxygen_bond_angstrom": 1.838, "share_of_its_oxygens_on_Si": 0.62, "share_of_its_oxygens_on_Hf": 0.38}, "Na": {"effective_coordination_number": 4.21, "oxygen_bond_angstrom": 2.406, "share_of_its_oxygens_on_Si": 0.5, "share_of_its_oxygens_on_Hf": 0.71}}, "Si_O_Si_bridges": 43, "oxygens_on_one_Si": 10, "O_O_bonds": 0}, "structure_from_the_learned_potentials": {"cell_angstrom": [10.5, 10.5, 28.0], "elements": "O O Si Si O O O O O Si O O O Si Si Si O O Si O Si O O Si O Si O Si O O O O O O O Si Si O Si O Si Si Si O O O Si Si O Si O O O O Si O O Si O O O O O O Si O O O O O Si O Hf O O O O Hf Hf Hf O O O O O Hf O Hf O Hf O O O O Hf Hf O O Hf O O O Hf Hf Hf O O O O Hf O O Hf O O Hf Hf O O O O O O O O Hf O Hf O O O O Hf O O O Hf Hf O Hf O O Hf O Na O Na Na Ga O Ga O Na O O Na Na O", "tags": "01011100010100111110101100111011011000000010000101000001101110110101001122121222111121212111222212121112122211222112112212211112111212212221121211111111111111", "positions_angstrom": [[4.548, 9.423, 6.092], [9.736, 3.573, 9.2], [1.286, 8.733, 8.702], [0.243, 3.116, 10.378], [7.908, 2.007, 16.368], [2.928, 1.015, 10.152], [8.358, 1.677, 8.263], [8.595, 7.397, 7.556], [8.01, 4.345, 7.368], [5.018, 7.136, 9.785], [7.079, 8.586, 5.603], [0.099, 1.525, 10.794], [4.397, 6.359, 8.48], [4.321, 5.8, 6.983], [5.762, 10.114, 10.507], [3.315, 0.862, 11.732], [8.927, 8.776, 9.68], [8.192, 7.621, 11.86], [2.25, 8.15, 14.553], [0.946, 1.65, 8.245], [9.381, 7.385, 8.952], [2.76, 8.645, 8.014], [6.064, 0.968, 9.598], [10.297, 3.593, 13.296], [8.089, 6.135, 5.377], [7.242, 4.876, 6.023], [7.185, 9.952, 11.303], [2.387, 2.031, 9.057], [4.633, 10.404, 11.642], [6.336, 0.711, 5.121], [5.297, 8.766, 9.696], [2.974, 5.141, 12.815], [6.229, 2.314, 7.16], [10.011, 4.882, 14.247], [5.241, 6.469, 13.42], [0.662, 1.818, 6.634], [0.393, 9.435, 6.027], [3.767, 2.085, 8.095], [6.037, 2.273, 5.563], [2.039, 2.406, 6.058], [8.977, 3.139, 7.832], [6.831, 1.205, 8.161], [0.627, 0.046, 11.235], [0.237, 0.528, 5.728], [6.647, 10.227, 7.54], [4.456, 2.57, 5.422], [3.451, 2.866, 6.677], [8.535, 9.072, 11.226], [1.895, 8.942, 5.585], [3.859, 6.488, 12.612], [9.952, 2.892, 6.549], [6.951, 3.549, 5.051], [3.434, 4.455, 6.959], [9.718, 8.455, 5.434], [8.378, 7.651, 5.969], [6.471, 6.5, 10.055], [1.803, 3.332, 9.869], [3.227, 8.516, 6.44], [9.83, 9.8, 11.917], [2.873, 7.708, 13.11], [1.879, 0.219, 12.286], [3.613, 6.975, 6.113], [1.179, 2.829, 13.615], [10.427, 4.028, 11.688], [6.135, 9.835, 6.042], [8.986, 6.134, 9.903], [0.512, 7.299, 8.878], [7.545, 5.143, 12.061], [0.296, 9.447, 7.64], [5.799, 5.492, 6.417], [7.775, 6.283, 10.978], [1.198, 9.546, 10.082], [1.472, 0.043, 21.419], [5.307, 8.798, 20.94], [6.543, 3.795, 19.361], [0.104, 0.047, 22.892], [1.232, 7.02, 19.289], [9.309, 1.793, 22.52], [1.471, 7.043, 21.418], [9.309, 8.792, 22.522], [2.49, 9.739, 14.888], [3.747, 9.876, 18.892], [1.345, 3.502, 19.278], [5.218, 9.043, 16.892], [5.352, 7.046, 22.898], [5.388, 8.545, 18.812], [8.164, 0.043, 22.948], [2.366, 6.888, 17.551], [2.584, 1.793, 21.136], [0.123, 5.186, 18.82], [1.016, 2.087, 16.982], [9.053, 2.611, 13.636], [0.104, 7.046, 22.893], [8.164, 3.544, 22.946], [4.056, 8.792, 22.523], [6.72, 7.044, 21.424], [9.263, 3.63, 18.744], [0.056, 5.299, 20.935], [2.768, 3.045, 17.063], [7.832, 1.794, 21.136], [1.204, 0.182, 19.337], [9.151, 6.479, 18.95], [7.698, 5.243, 18.422], [1.471, 3.544, 21.419], [3.396, 9.797, 16.726], [8.163, 7.042, 22.949], [5.352, 0.045, 22.897], [7.833, 5.294, 21.135], [3.828, 1.226, 17.079], [4.762, 5.031, 18.859], [7.834, 8.793, 21.136], [5.352, 3.545, 22.898], [4.056, 5.293, 22.524], [9.572, 8.326, 16.957], [0.718, 5.832, 16.969], [4.057, 1.792, 22.525], [4.54, 1.146, 19.082], [3.997, 7.053, 18.8], [0.057, 8.798, 20.936], [5.306, 5.298, 20.941], [4.034, 6.807, 11.016], [0.104, 3.545, 22.891], [2.911, 3.544, 22.946], [8.626, 5.143, 16.61], [3.146, 7.451, 15.749], [0.076, 1.819, 18.738], [6.68, 4.234, 14.497], [6.721, 0.042, 21.425], [3.386, 3.446, 15.271], [3.165, 5.018, 17.512], [6.27, 0.102, 19.203], [2.912, 0.043, 22.947], [9.689, 6.772, 15.687], [0.056, 1.798, 20.934], [2.585, 8.794, 21.132], [9.357, 0.205, 18.437], [9.308, 5.293, 22.521], [6.72, 3.544, 21.424], [5.305, 1.799, 20.94], [8.293, 3.544, 15.36], [1.709, 8.888, 17.456], [2.911, 7.043, 22.946], [0.019, 9.028, 18.638], [2.584, 5.294, 21.134], [4.708, 5.371, 15.5], [4.038, 3.085, 18.759], [0.855, 0.857, 14.656], [7.61, 1.915, 18.553], [2.905, 3.446, 13.525], [0.714, 7.635, 14.559], [6.977, 5.894, 13.716], [3.765, 2.188, 12.497], [0.717, 6.301, 12.575], [5.949, 5.327, 17.368], [6.588, 6.963, 19.315], [6.854, 2.94, 12.516], [7.975, 10.176, 16.604], [8.068, 7.005, 14.616]]}, "structure_after_r2SCAN": {"cell_angstrom": [10.5, 10.5, 28.0], "elements": "O O Si Si O O O O O Si O O O Si Si Si O O Si O Si O O Si O Si O Si O O O O O O O Si Si O Si O Si Si Si O O O Si Si O Si O O O O Si O O Si O O O O O O Si O O O O O Si O Hf O O O O Hf Hf Hf O O O O O Hf O Hf O Hf O O O O Hf Hf O O Hf O O O Hf Hf Hf O O O O Hf O O Hf O O Hf Hf O O O O O O O O Hf O Hf O O O O Hf O O O Hf Hf O Hf O O Hf O Na O Na Na Ga O Ga O Na O O Na Na O", "tags": "01011100010100111110101100111011011000000010000101000001101110110101001122121222111121212111222212121112122211222112112212211112111212212221121211111111111111", "positions_angstrom": [[4.548, 9.423, 6.092], [9.745, 3.555, 9.197], [1.286, 8.733, 8.702], [0.242, 3.064, 10.375], [7.786, 1.64, 16.25], [2.929, 0.97, 10.133], [8.358, 1.677, 8.263], [8.595, 7.397, 7.556], [8.01, 4.345, 7.368], [5.012, 7.08, 9.818], [7.079, 8.586, 5.603], [0.1, 1.469, 10.772], [4.397, 6.359, 8.48], [4.321, 5.8, 6.983], [5.765, 10.062, 10.494], [3.314, 0.782, 11.712], [8.921, 8.749, 9.691], [8.184, 7.579, 11.871], [2.178, 7.822, 14.61], [0.946, 1.65, 8.245], [9.38, 7.365, 8.96], [2.76, 8.645, 8.014], [6.064, 0.936, 9.596], [10.245, 3.388, 13.274], [8.089, 6.135, 5.377], [7.242, 4.876, 6.023], [7.182, 9.912, 11.297], [2.391, 2.011, 9.063], [4.627, 10.327, 11.617], [6.336, 0.711, 5.121], [5.299, 8.708, 9.697], [2.986, 4.944, 12.816], [6.229, 2.314, 7.16], [9.954, 4.632, 14.26], [5.224, 6.312, 13.422], [0.662, 1.818, 6.634], [0.393, 9.435, 6.027], [3.767, 2.085, 8.095], [6.037, 2.273, 5.563], [2.039, 2.406, 6.058], [8.977, 3.139, 7.832], [6.831, 1.205, 8.161], [0.619, 0.0, 11.25], [0.237, 0.528, 5.728], [6.647, 10.227, 7.54], [4.456, 2.57, 5.422], [3.451, 2.866, 6.677], [8.53, 9.03, 11.241], [1.895, 8.942, 5.585], [3.838, 6.316, 12.624], [9.952, 2.892, 6.549], [6.951, 3.549, 5.051], [3.434, 4.455, 6.959], [9.718, 8.455, 5.434], [8.378, 7.651, 5.969], [6.469, 6.448, 10.064], [1.805, 3.3, 9.884], [3.227, 8.516, 6.44], [9.823, 9.759, 11.93], [2.803, 7.486, 13.134], [1.889, 0.14, 12.28], [3.613, 6.975, 6.113], [1.132, 2.63, 13.581], [10.407, 3.936, 11.7], [6.135, 9.835, 6.042], [8.98, 6.112, 9.9], [0.512, 7.299, 8.878], [7.558, 5.061, 12.032], [0.296, 9.447, 7.64], [5.799, 5.492, 6.417], [7.774, 6.239, 10.991], [1.195, 9.521, 10.084], [1.456, -0.467, 21.451], [5.29, 8.287, 20.972], [6.531, 3.262, 19.381], [0.087, -0.463, 22.924], [1.204, 6.526, 19.313], [9.293, 1.282, 22.551], [1.455, 6.533, 21.45], [9.293, 8.281, 22.554], [2.417, 9.396, 14.984], [3.76, 9.475, 18.936], [1.341, 3.013, 19.298], [5.168, 8.56, 16.935], [5.336, 6.536, 22.93], [5.382, 8.065, 18.847], [8.147, -0.468, 22.979], [2.328, 6.438, 17.567], [2.567, 1.283, 21.167], [0.117, 4.704, 18.846], [1.067, 1.59, 16.997], [8.988, 2.397, 13.514], [0.088, 6.536, 22.924], [8.147, 3.033, 22.978], [4.04, 8.281, 22.555], [6.704, 6.533, 21.456], [9.266, 3.117, 18.696], [0.04, 4.789, 20.966], [2.784, 2.602, 17.105], [7.815, 1.283, 21.168], [1.186, -0.305, 19.369], [9.102, 5.922, 18.974], [7.669, 4.696, 18.415], [1.455, 3.033, 21.45], [3.377, 9.377, 16.803], [8.147, 6.532, 22.98], [5.336, -0.465, 22.928], [7.816, 4.784, 21.167], [3.882, 0.805, 17.08], [4.737, 4.59, 18.9], [7.818, 8.282, 21.168], [5.336, 3.035, 22.93], [4.039, 4.782, 22.556], [9.542, 7.873, 17.039], [0.677, 5.384, 16.983], [4.04, 1.282, 22.557], [4.616, 0.72, 19.079], [3.963, 6.616, 18.808], [0.041, 8.287, 20.967], [5.289, 4.788, 20.972], [4.028, 6.705, 11.034], [0.087, 3.034, 22.922], [2.895, 3.034, 22.978], [8.557, 4.704, 16.575], [3.075, 7.046, 15.756], [0.101, 1.343, 18.762], [6.589, 3.976, 14.396], [6.705, -0.468, 21.456], [3.325, 3.101, 15.299], [3.118, 4.573, 17.583], [6.303, -0.397, 19.231], [2.895, -0.468, 22.978], [9.649, 6.356, 15.725], [0.04, 1.288, 20.965], [2.569, 8.283, 21.164], [9.362, -0.224, 18.397], [9.292, 4.783, 22.552], [6.704, 3.033, 21.456], [5.289, 1.288, 20.972], [8.166, 3.191, 15.271], [1.694, 8.434, 17.518], [2.894, 6.533, 22.977], [0.01, 8.577, 18.681], [2.568, 4.783, 21.166], [4.691, 5.022, 15.512], [4.016, 2.639, 18.817], [0.979, 0.657, 14.72], [7.645, 1.405, 18.491], [2.857, 3.266, 13.562], [0.651, 7.292, 14.6], [6.933, 5.678, 13.721], [3.769, 2.098, 12.477], [0.707, 6.087, 12.604], [5.903, 4.795, 17.381], [6.531, 6.428, 19.327], [6.785, 2.822, 12.38], [8.036, 9.737, 16.511], [8.027, 6.728, 14.678]]}, "run_times": ["melt and quench of 2 cells with the learned potential PET-MAD, 64 runs (158 atoms): 2,685 to 6,241 s each on 4 vCPUs (AMD EPYC, Intel Xeon).", "r²SCAN relaxation, 125 runs (158 atoms): 138 to 780 s each on 16 vCPUs (AMD EPYC, Intel Xeon).", "HSE06 single point, 4 runs (158 atoms): 514 to 1,085 s each on 16 vCPUs (AMD EPYC, Intel Xeon)."]}